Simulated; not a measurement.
{"formula": "Al2CS", "space_group": "P-4m2", "property": "point defect", "of": {"defect": "Si on Al's site"}, "method": {"name": "r²SCAN supercell at one k-point, searched from several starting structures in PBEsol, corrected for its size, and set against HSE06's band edges", "program": "VASP 6.6.1, with our DFT code for the band edges and the permittivity, and pydefect 0.10.1 for the correction"}, "notes": ["Charges from +1 to −1 were calculated, in a supercell of 64 atoms whose images lie 10.3 Å apart. There, at one mean-value k-point, away from Γ, VASP relaxed ten defect structures with PBEsol, and then, with r²SCAN, the best at each charge that the defect held. A relaxation stops, often at its first step in the second functional, once it is predicted to gain under 4 meV more in the first or 8 meV in the second, and that gain is counted. One that runs out of steps may have up to 50 meV left. The size correction (after Kumagai and Oba) uses a static permittivity of 9.4 to 11.0 by axis.", "Aligned by the mean electrostatic potential, HSE06's valence-band top lies 0.46 eV below r²SCAN's, and its conduction-band bottom 0.08 eV below r²SCAN's, whose gap is 0.80 eV with the supercell's settings. Unless it is said below, a deep level stays put while those edges move, so its depth changes by that edge's shift.", "Only the nearest neighbours are listed, so longer bonds may be left out."], "caution": "Some of these results are doubtful; see the notes after them.", "values": {"host_band_gap_eV": 1.19, "stable_charges": [1, 0], "transition_levels": [{"charges": "+1/0", "above_valence_band_eV": 1.15, "below_conduction_band_eV": 0.04, "kind": "shallow donor"}], "formation_energy_with_fermi_level_at_valence_band_top_eV": {"+1": -0.54, "0": 0.61}, "formation_energy_with_fermi_level_in_mid_gap_eV": 0.05, "growth_for_these_energies": {"favours_the_defect": "most", "chemical_potentials_from_elements_at_0_K_eV": {"Si": -0.09, "Al": 0.0}, "in_equilibrium_with": ["the phases into which the crystal would decompose, in its place", "elemental Al", "solid Al₄C₃ from the Materials Project", "solid SiC from the Materials Project"]}}, "structure": {"cell": {"a": 3.443, "c": 5.131}, "sites": [["Al", "2g", 0, 0.5, 0.1885], ["C", "1a", 0, 0, 0], ["S", "1c", 0.5, 0.5, 0.5]], "relaxed_in": "r²SCAN", "starting_structure": "a calculated one from the Open Quantum Materials Database"}, "ground_state": {"method": "r²SCAN", "program": "our DFT code", "energy_above_hull_meV_per_atom": 48, "magnetic_order": "none"}, "notes_on_the_results": {"notes": ["The level (+1/0) is shallow: no deeper state of its electron was found by a search that began in PBEsol, and a hydrogen-like model with a calculated band mass of 0.28 free-electron masses binds it by roughly 0.039 eV.", "At a charge of +1, it has 2 C at 1.85 Å and 2 S at 2.26 Å, where Al had 2 C at 1.97 Å and 2 S at 2.35 Å.", "These energies put the crystal 25 meV per atom above its competing phases of other formulas, which is within the functional's error, so it is taken as level with them, which narrows the chemical potentials' range or fixes them.", "At a charge of −1 the extra electrons spread widely from each of the search's usual starting structures that settled in PBEsol, whose conduction band lies too low. So four distorted starting structures were relaxed again at a k-point where that band lies 1.23 eV higher. None gave a settled structure with those electrons localised in the gap. A DX centre isn't ruled out.", "With the Fermi level less than 0.54 eV above the valence-band top its energy is below zero, so it would form until it had pushed the Fermi level back.", "The remaining notes are on the crystal's structure and ground state.", "The crystal lies 48 meV per atom above another structure of this formula, one from OQMD in space group I-42d.", "At its size, the gap in r²SCAN is typically 20 to 40% too narrow, by our tests, and can be under half the real one."], "on_the_method": {"known_error": "Twenty donors' levels were 0.15 eV from measured ones on average, but the seven deeper than 0.1 eV were 0.4 off and the worst 1.4; formation energies were 0.5 eV off for Schottky and Frenkel pairs, nearly all in halides, and a like calculation of neutral oxygen vacancies was 0.8 eV off."}}, "run_times": {"this_property": ["Our DFT code, r²SCAN single point (4 atoms, 150 k-points): 5 s on 4 vCPUs (Intel Xeon).", "Our DFT code, HSE06 single point with band energies (4 atoms, 256 k-points, bands at 1 k-point): 13 s on 16 vCPUs (Intel Xeon).", "Our DFT code, r²SCAN single point with band energies (4 atoms, 432 k-points, bands at 4 k-points): 8 s on 4 vCPUs (Intel Xeon).", "Our DFT code, r²SCAN DFPT Γ-point phonons, permittivity and Born charges with their ground state (4 atoms, 256 k-points, further k-points of its own for the field's response): 20 s on 4 vCPUs (AMD EPYC).", "pydefect, finite-size charge corrections, 9 runs: 2 to 3 s each on 4 vCPUs, summing to 21 s.", "Its runs, timed or not, include those on the perfect crystal, and any on an element, but not those behind its hull of competing phases."]}}